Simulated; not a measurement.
{"formula": "Fe3RhAs4", "space_group": "Pm", "property": "magnetic ground state among collinear orders", "method": {"name": "r²SCAN", "program": "dft", "known_error": "On metals of V to Ni other than oxides and halides in our tests, it told rightly whether a magnet has a net moment or is an antiferromagnet in 82 of 96, made strong magnets' net moments 14% too large on average, and gave moments to 13 of 22 that have no magnetic order. Its competing phases and elements may have used any of our builds. Put on one zero, their energies agreed within 0.13 meV per atom in nine of ten, but about one magnetic run in fifty ended in another state."}, "notes": ["The moments are spins alone, and a site's is that within a sphere whose radius is about 0.4 of its atom's shortest bond.", "A label such as Fe1 counts that element's sites, in the structure's order.", "r²SCAN puts the magnetic metals Cr, Fe and Co too low in energy beside many of their compounds, so one that has been made can seem unstable, most of all where that element is among its competing phases.", "Plain r²SCAN's moments in the antiferromagnetic metals that we tested were about right where the measured ones are large, but 1 to 2 μB too high where those are about 2 μB or less. Plain r²SCAN also gives moments, small or large, to many metals that have no magnetic order."], "caution": "Some of these results are doubtful; see the notes after them.", "values": {"magnetic_order": "antiferromagnetic", "kind_of_order_is_decided_in_this_method": true, "net_moment_μB_per_formula_unit": 0.0, "site_moments_μB": {"Fe1": [2.28, -2.28], "Fe2": [2.4, -2.4], "Fe3": [2.1, -2.1], "Rh": [0.06, -0.06], "As4": [0.04, -0.04]}, "list_of_orders": [{"order": "the ground state's order (spins opposed in all of the Fe1–Fe2 pairs at 2.78 Å, all at 2.87 Å, none of the Fe1–Fe3 pairs at 2.94 Å and all at 4.09 Å)", "energy_meV_per_magnetic_atom": -100}, {"order": "spins opposed in all of the Fe1–Fe2 pairs at 2.78 Å, all at 2.87 Å, all of the Fe1–Fe3 pairs at 2.94 Å and all at 4.09 Å", "energy_meV_per_magnetic_atom": -83}, {"order": "spins opposed in all of the Fe1–Fe2 pairs at 2.78 Å, all at 2.87 Å, none of the Fe1–Fe3 pairs at 2.94 Å and none at 4.09 Å", "energy_meV_per_magnetic_atom": -72}, {"order": "parallel spins", "energy_meV_per_magnetic_atom": 0}]}, "structure": {"cell": {"a": 5.555, "b": 3.455, "c": 6.123, "beta": 89.66}, "sites": [["Fe", "1a", 0, 0, 0], ["Fe", "1a", 0.499, 0, 0.9091], ["Fe", "1b", -0.0108, 0.5, 0.4052], ["Rh", "1b", 0.4928, 0.5, 0.4974], ["As", "1a", 0.1932, 0, 0.6287], ["As", "1a", 0.7079, 0, 0.2797], ["As", "1b", 0.2846, 0.5, 0.1239], ["As", "1b", 0.792, 0.5, 0.7866]], "relaxed_in": "r²SCAN", "starting_structure": "a calculated one, made by putting other elements into a structure from the Materials Project or the Crystallography Open Database and relaxing it with the learned potential PET-OMat"}, "ground_state": {"method": "r²SCAN", "program": "dft", "energy_above_hull_meV_per_atom": 87}, "notes_on_the_results": {"notes": ["By their coarse meshes of k-points, the list's energies can be several meV off.", "Spins are opposed in all of the Fe1–Fe2 pairs at 2.82 Å and in all at 2.84 Å.", "This is the lowest state found from 31 collinear starts. The list's distances and energies, per Fe, are from rougher runs with fewer k-points, on the structure relaxed from parallel spins. With the two compared states relaxed and with the full k-points, this state lies 115 meV per Fe below parallel spins. The list leaves out further states, from −62 up."]}}